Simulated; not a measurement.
{"formula": "Au5Sb", "space_group": "C2/m", "property": "electric field gradients and quadrupole couplings", "method": {"name": "r²SCAN", "program": "dft", "known_error": "These runs use's own PAW data, which differ from the ground state's."}, "notes": ["The gradients are for atoms at rest. Vzz is the tensor's principal value of largest size. A coupling is the size of eQVzz/h, for the isotope's tabulated quadrupole moment Q (Stone, IAEA, INDC(NDS)-0833, 2021). A site's number counts its element's sites in the structure's order.", "Spin–orbit coupling is left out, which can move the gradients at and beside Au and Sb. In our tests it moved some heavy elements' by next to nothing, and Bi's in Bi₂Se₃ by over half."], "caution": "Some of these results are doubtful; see the notes after them.", "values": {"sites": {"Au1": {"Vzz_1e21_V_per_m2": 9.19, "asymmetry": 0.91, "Vzz_axis": "towards a neighbouring Sb", "isotope": "197Au", "quadrupole_coupling_size_MHz": 122, "highest_NQR_line_MHz": 68.6}, "Au2": {"Vzz_1e21_V_per_m2": 7.48, "asymmetry": 0.12, "Vzz_axis": "at 87° to its shortest bond (to Au)", "isotope": "197Au", "quadrupole_coupling_size_MHz": 98.9, "highest_NQR_line_MHz": 49.6}, "Au3": {"Vzz_1e21_V_per_m2": -5.52, "asymmetry": 0.89, "Vzz_axis": "at 30° to its shortest bond (to Au)", "isotope": "197Au", "quadrupole_coupling_size_MHz": 73.0, "highest_NQR_line_MHz": 41.0}, "Sb": {"Vzz_1e21_V_per_m2": 3.28, "asymmetry": 0.16, "isotope": "121Sb", "quadrupole_coupling_size_MHz": 43.1, "highest_NQR_line_MHz": 12.9}}}, "structure": {"cell": {"a": 5.115, "b": 8.868, "c": 5.137, "beta": 105.07}, "sites": [["Au", "2a", 0, 0, 0], ["Au", "4g", 0, 0.3287, 0], ["Au", "4h", 0, 0.1661, 0.5], ["Sb", "2d", 0, 0.5, 0.5]], "relaxed_in": "r²SCAN", "starting_structure": "a calculated one from the Alexandria database"}, "ground_state": {"method": "r²SCAN", "program": "dft", "energy_above_hull_meV_per_atom": 102, "magnetic_order": "none"}, "notes_on_the_results": {"notes": ["By Löwdin's projections in the DFT code, Au1's d orbitals hold 9.77 electrons, and dxy + dx²−y² − (dxz + dyz)/2 − dz² is +0.02, with z along the axis of Vzz; Au2's d orbitals hold 9.76 electrons, and dxy + dx²−y² − (dxz + dyz)/2 − dz² is +0.02, with z along the axis of Vzz; Au3's d orbitals hold 9.74 electrons, and dxy + dx²−y² − (dxz + dyz)/2 − dz² is −0.04, with z along the axis of Vzz. These counts move charge from anions to cations, so they compare only between sites with like neighbours, and to about 0.03 electron. A positive imbalance makes Vzz more positive, but uneven p orbitals, which aren't counted, often outweigh it.", "The gradient at Au1, Au2 and Au3 is less sure than the known error says. Those of linear gold(I) were 11 to 38% too small, and those of square-planar gold(III) up to 1.9 mm/s off, most of all where the measured one is near zero.", "At Sb, a coarser mesh of k-points may change the gradient by up to a quarter, or by 0.04 × 10²¹ V/m² where it is small.", "Where the asymmetry is near 1, Vzz's sign and axis say little.", "The remaining notes are on the crystal's structure and ground state.", "Another structure of this formula, one from Alexandria in space group P-62m, lies 19 meV per atom below the crystal."]}, "run_times": {"this_property": ["r²SCAN single point with electric field gradients (6 atoms, 3,750 k-points): 30 s on 16 vCPUs (Intel Xeon).", "r²SCAN single point with electric field gradients on a coarser k-mesh as a check (6 atoms, 1,617 k-points): 92 s on 4 vCPUs (Intel Xeon).", "r²SCAN single point (6 atoms, 810 k-points): 52 s on 4 vCPUs (Intel Xeon).", "Together these used 18 vCPU-minutes."]}}